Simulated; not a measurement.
{"material": "amorphous SiO₂/largely crystalline HfO₂ with an oxide layer of 50% V and 50% W", "family": "dipole layers between amorphous silica and largely crystalline hafnia", "design": {"dopant": "V", "codopant": "W", "share": 50}, "added_cations_1e14_per_cm2": {"V": 3.63, "W": 3.63}, "method": "Learned potentials made this structure. NEP89 quenched the two films, and PET-MAD relaxed them, and then, with every mass set to 25 u, melted the middle of the stack at 5000 K, held it at 3200 K for 4.5 ps, cooled it to 1400 K in 9 ps and then to 100 K, and relaxed it. r²SCAN at 500 eV (PAW, Γ point, dipole correction) then relaxed it for up to 12 steps, towards 0.12 eV/Å. Atoms tagged 0 stayed where the potentials put them, and those tagged 2 moved as one body. The undoped stacks' and crystalline oxides' values were calculated beforehand in the DFT code, with the same PAW files. A threshold shift is the vacuum step of a blank, which is the same stack with a layer of HfO₂, less this stack's. Each film's order is measured by the strongest Bragg peak of its outermost 12 cations, which is 1 in a perfect crystal. With only that many atoms, even a glass has a sizeable peak by chance. They are mostly atoms that are held during the melt, so either film can be less ordered nearer the layer. A cell counts only if a chain of bonds to oxygen joins the silica to the hafnia. By our own rule, a bond is within 1.25 times the sum of two covalent radii, or 3.1 Å for Ag, Cd, Hg, Tl, Pb, Bi and Po. This test wasn't applied to the blank's cells, or to those of the check against measurements.", "check_against_measurements": "This method missed its check: for six elements, differences between mean shifts were 0.32 V off, where 0.25 was allowed and predicting no change gives 0.44. That supports a large change's direction, and not its size. The other quantities are unchecked. No measured shift was compared for V. No measured shift was compared for W.", "limits": "There is no silicon channel, gate metal or fixed charge, and the layer was put at the interface by hand. The potentials have no explicit long-range electrostatics. PET-MAD's energies favour large dipoles more than r²SCAN's do, so it probably exaggerates differences between layers. The slab's free faces can set its gap. The melt's height is fixed by an assumed volume for each oxide, which the added thickness mostly repeats.", "zero_of_the_shifts": "The blank only adds HfO₂ to HfO₂, which should shift nothing, yet its vacuum step lies 0.26 ± 0.05 V from that of the stack with no layer, for an unknown cause. So the zero of these shifts is unsure by about that much, and those from the blank were mostly more negative than the measured ones. This layer's mean shift is negative from the blank and positive from the stack with no layer, so the calculation doesn't show which way it moves a threshold.", "threshold_shift_of_all_cells_V": {"mean": -0.227, "standard_error": 0.069, "cells": 107, "mean_from_the_stack_with_no_layer": 0.031}, "left_out_of_the_mean_because": "the gap was under 0.2 eV", "r2SCAN": {"vacuum_step_hafnia_less_silica_eV": -3.552, "slab_gap_eV": 0.183, "highest_filled_state_shares": {"Si": 0.05, "O": 0.95, "Hf": 0.0, "W": 0.0, "V": 0.0}, "lowest_empty_state_shares": {"Si": 0.0, "O": 0.25, "Hf": 0.03, "W": 0.0, "V": 0.71}, "threshold_shift_V": 2.044, "largest_force_left_eV_per_angstrom": 0.103, "dopants": {"V": {"effective_coordination_number": 4.0, "oxygen_bond_angstrom": 1.73, "share_of_its_oxygens_on_Si": 0.22, "share_of_its_oxygens_on_Hf": 0.5}, "W": {"effective_coordination_number": 4.18, "oxygen_bond_angstrom": 1.828, "share_of_its_oxygens_on_Si": 0.19, "share_of_its_oxygens_on_Hf": 0.25}}, "strongest_Bragg_peak_of_the_outermost": {"Hf": 1.0, "Si": 0.7}, "fewest_bonds_to_cut_to_part_the_films": 5, "Si_O_Si_bridges": 45, "oxygens_on_one_Si": 7, "O_O_bonds": 0}, "structure_from_the_learned_potentials": {"cell_angstrom": [10.5, 10.5, 31.0], "elements": "Si O O O O O O Si O Si O O Si O Si Si O O O O O O O Si O Si Si Si O Si O O Si O Si O O O Si Si O O O O O O Si Si O O O O O O Si Si O O O O O Si Si O O O O Si O Si O Si O Hf Hf O Hf Hf Hf O O Hf Hf O O Hf Hf O Hf O O O O O O O Hf O Hf Hf O O O Hf O O O O O O Hf O O Hf O O O Hf O O O Hf O O O Hf O Hf O O O O O O O Hf Hf O Hf Hf O O O O O O O O O O W O V O O O O O O O O O O V W V O W W O V O O O", "tags": "000101010101000101100110101010011100000101101001111000110010110010111110122221212221221211212122211112212211221111111222222112211121212112212111111111111111111111111111111111", "positions_angstrom": [[4.192, 7.309, 6.594], [10.113, 2.678, 7.27], [5.676, 0.878, 5.472], [7.14, 4.02, 12.523], [7.445, 2.252, 6.977], [5.908, 6.058, 12.81], [2.158, 2.069, 6.748], [6.059, 9.054, 11.761], [2.629, 6.923, 6.366], [3.459, 3.419, 12.172], [1.363, 6.406, 8.694], [1.744, 7.521, 11.125], [7.486, 5.762, 8.928], [6.693, 7.176, 8.815], [5.198, 10.013, 6.291], [9.461, 1.28, 10.561], [8.448, 8.192, 6.727], [7.402, 5.201, 10.434], [0.843, 6.242, 13.258], [10.499, 6.681, 6.327], [5.989, 3.708, 5.604], [2.958, 2.204, 11.236], [9.868, 7.754, 10.14], [3.377, 1.341, 7.544], [7.18, 0.485, 17.422], [1.363, 6.176, 7.066], [8.822, 8.927, 10.507], [5.959, 2.256, 6.354], [9.479, 1.08, 16.352], [1.162, 3.162, 7.43], [6.44, 9.789, 7.312], [9.894, 4.082, 12.924], [0.67, 6.776, 10.131], [9.508, 10.251, 11.098], [8.837, 1.728, 7.574], [5.156, 6.067, 6.234], [8.263, 9.516, 9.13], [6.666, 4.734, 7.974], [5.213, 7.354, 9.432], [0.608, 4.926, 12.334], [4.788, 8.552, 5.688], [8.726, 2.134, 11.669], [5.049, 6.078, 10.39], [4.737, 2.256, 7.454], [7.747, 10.358, 14.721], [1.644, 3.34, 8.985], [6.424, 5.077, 6.38], [8.954, 1.003, 14.784], [5.455, 8.488, 13.223], [1.315, 1.863, 14.172], [0.762, 10.028, 18.664], [8.926, 6.031, 8.245], [8.643, 1.626, 9.182], [3.774, 10.405, 6.96], [6.099, 5.034, 11.526], [8.488, 3.25, 12.8], [4.245, 7.67, 8.191], [7.83, 5.786, 5.879], [5.17, 8.706, 10.457], [1.404, 4.589, 6.743], [3.406, 6.911, 13.038], [1.906, 7.357, 12.742], [8.938, 6.659, 6.734], [8.978, 0.225, 6.962], [0.534, 1.599, 10.444], [2.813, 1.052, 9.041], [0.236, 5.375, 10.816], [1.981, 2.072, 9.972], [2.104, 4.299, 12.29], [4.901, 6.97, 13.608], [7.546, 8.527, 11.433], [8.029, 9.513, 7.52], [6.059, 9.709, 19.866], [9.615, 1.528, 25.102], [4.367, 9.362, 24.001], [0.868, 7.923, 25.525], [6.116, 1.527, 25.102], [4.546, 3.174, 20.133], [9.615, 6.778, 25.1], [4.386, 9.619, 21.874], [2.617, 8.245, 23.708], [7.865, 9.365, 24.004], [2.616, 6.774, 25.098], [4.295, 4.438, 21.8], [0.863, 5.482, 25.467], [0.866, 4.111, 23.999], [9.591, 6.012, 21.416], [7.861, 5.484, 25.474], [2.8, 0.467, 21.49], [7.47, 7.296, 15.209], [7.867, 2.677, 25.528], [6.055, 0.098, 12.415], [6.116, 2.997, 23.712], [0.818, 9.846, 21.632], [7.867, 7.926, 25.528], [4.365, 7.923, 25.526], [7.864, 4.114, 24.002], [2.39, 4.517, 19.8], [7.728, 8.448, 19.891], [6.084, 0.506, 21.375], [7.878, 9.609, 21.804], [2.616, 2.995, 23.707], [4.364, 2.674, 25.526], [4.452, 8.365, 19.895], [7.861, 0.235, 25.476], [9.604, 0.275, 23.517], [5.85, 9.386, 15.726], [6.186, 4.44, 19.95], [0.868, 2.673, 25.526], [2.612, 0.27, 23.516], [2.621, 5.892, 21.359], [6.146, 7.195, 19.818], [4.352, 6.953, 21.492], [2.094, 1.017, 18.444], [3.936, 5.163, 17.729], [2.542, 7.425, 19.828], [1.222, 5.493, 17.418], [0.866, 9.361, 24.0], [9.615, 8.249, 23.713], [6.111, 0.274, 23.516], [0.863, 0.232, 25.469], [4.366, 4.112, 23.999], [2.613, 5.52, 23.515], [9.837, 4.633, 19.888], [1.833, 1.888, 20.528], [6.116, 6.775, 25.101], [6.11, 5.524, 23.514], [6.124, 5.865, 21.384], [6.171, 1.976, 19.922], [0.879, 6.92, 21.68], [4.366, 0.232, 25.472], [9.897, 2.297, 20.684], [6.117, 8.248, 23.713], [1.008, 2.905, 18.418], [9.604, 5.524, 23.515], [7.826, 3.143, 20.28], [9.395, 0.459, 21.41], [9.616, 2.999, 23.713], [2.616, 1.525, 25.099], [0.92, 8.549, 19.967], [4.366, 5.481, 25.471], [7.865, 7.001, 21.534], [7.953, 4.472, 21.857], [0.957, 4.26, 21.831], [9.442, 8.235, 13.101], [4.734, 6.742, 15.21], [5.875, 1.646, 14.88], [3.77, 0.272, 14.288], [6.351, 6.069, 17.32], [9.67, 7.631, 19.892], [2.802, 1.855, 14.939], [2.553, 3.423, 16.079], [8.607, 0.966, 17.911], [4.454, 7.921, 17.902], [8.439, 2.569, 18.435], [7.79, 1.674, 21.747], [8.476, 2.412, 14.229], [4.817, 3.966, 11.568], [10.079, 0.244, 13.886], [7.782, 8.382, 17.799], [2.534, 0.871, 16.532], [4.364, 1.716, 21.581], [3.586, 2.536, 18.528], [0.65, 3.464, 20.249], [2.342, 4.245, 17.711], [4.891, 6.528, 16.971], [3.136, 10.14, 19.667], [7.696, 8.749, 16.032], [5.615, 0.077, 14.289], [1.534, 8.67, 13.654], [10.348, 9.031, 14.106], [8.807, 10.438, 19.52], [3.754, 2.893, 13.709], [9.581, 8.823, 15.732]]}, "structure_after_r2SCAN": {"cell_angstrom": [10.5, 10.5, 31.0], "elements": "Si O O O O O O Si O Si O O Si O Si Si O O O O O O O Si O Si Si Si O Si O O Si O Si O O O Si Si O O O O O O Si Si O O O O O O Si Si O O O O O Si Si O O O O Si O Si O Si O Hf Hf O Hf Hf Hf O O Hf Hf O O Hf Hf O Hf O O O O O O O Hf O Hf Hf O O O Hf O O O O O O Hf O O Hf O O O Hf O O O Hf O O O Hf O Hf O O O O O O O Hf Hf O Hf Hf O O O O O O O O O O W O V O O O O O O O O O O V W V O W W O V O O O", "tags": "000101010101000101100110101010011100000101101001111000110010110010111110122221212221221211212122211112212211221111111222222112211121212112212111111111111111111111111111111111", "positions_angstrom": [[4.192, 7.309, 6.594], [10.113, 2.678, 7.27], [5.676, 0.878, 5.472], [7.144, 4.042, 12.509], [7.445, 2.252, 6.977], [5.965, 6.084, 12.81], [2.158, 2.069, 6.748], [6.088, 9.077, 11.684], [2.629, 6.923, 6.366], [3.468, 3.511, 12.098], [1.363, 6.406, 8.694], [1.784, 7.572, 11.081], [7.486, 5.762, 8.928], [6.693, 7.176, 8.815], [5.198, 10.013, 6.291], [9.478, 1.313, 10.541], [8.448, 8.192, 6.727], [7.419, 5.219, 10.436], [0.91, 6.35, 13.266], [10.499, 6.681, 6.327], [5.989, 3.708, 5.604], [2.929, 2.263, 11.24], [9.912, 7.83, 10.129], [3.377, 1.341, 7.544], [6.94, 0.948, 17.262], [1.363, 6.176, 7.066], [8.827, 8.958, 10.505], [5.959, 2.256, 6.354], [9.394, 1.127, 16.249], [1.162, 3.162, 7.43], [6.44, 9.789, 7.312], [9.904, 4.231, 12.998], [0.686, 6.826, 10.109], [9.39, 10.316, 11.155], [8.837, 1.728, 7.574], [5.156, 6.067, 6.234], [8.263, 9.516, 9.13], [6.666, 4.734, 7.974], [5.213, 7.354, 9.432], [0.629, 5.026, 12.358], [4.788, 8.552, 5.688], [8.882, 2.3, 11.622], [5.058, 6.118, 10.432], [4.737, 2.256, 7.454], [7.817, 10.374, 14.501], [1.644, 3.34, 8.985], [6.424, 5.077, 6.38], [8.987, 1.053, 14.648], [5.481, 8.542, 13.161], [1.449, 1.93, 13.887], [0.608, 10.398, 18.588], [8.926, 6.031, 8.245], [8.643, 1.626, 9.182], [3.774, 10.405, 6.96], [6.122, 5.066, 11.507], [8.535, 3.358, 12.766], [4.245, 7.67, 8.191], [7.83, 5.786, 5.879], [5.17, 8.734, 10.418], [1.404, 4.589, 6.743], [3.462, 6.933, 12.965], [1.977, 7.425, 12.682], [8.938, 6.659, 6.734], [8.978, 0.225, 6.962], [0.567, 1.491, 10.394], [2.813, 1.052, 9.041], [0.236, 5.455, 10.848], [1.982, 2.069, 9.956], [2.125, 4.387, 12.3], [4.944, 7.021, 13.541], [7.559, 8.489, 11.424], [8.029, 9.513, 7.52], [6.002, 10.077, 19.644], [9.602, 1.947, 24.854], [4.354, 9.78, 23.752], [0.855, 8.341, 25.277], [6.103, 1.945, 24.854], [4.538, 3.603, 19.815], [9.602, 7.196, 24.852], [4.364, 10.027, 21.647], [2.604, 8.663, 23.46], [7.852, 9.783, 23.756], [2.603, 7.193, 24.85], [4.29, 4.82, 21.539], [0.85, 5.9, 25.219], [0.853, 4.529, 23.751], [9.576, 6.389, 21.174], [7.848, 5.903, 25.226], [2.773, 0.866, 21.242], [7.591, 7.297, 15.118], [7.854, 3.095, 25.28], [6.104, 0.141, 12.303], [6.103, 3.415, 23.464], [0.791, 10.205, 21.466], [7.854, 8.344, 25.28], [4.352, 8.341, 25.278], [7.851, 4.533, 23.754], [2.361, 4.807, 19.581], [7.706, 8.835, 19.702], [6.052, 0.915, 21.113], [7.872, 10.016, 21.582], [2.603, 3.413, 23.459], [4.351, 3.092, 25.278], [4.414, 8.71, 19.664], [7.848, 0.654, 25.228], [9.591, 0.694, 23.269], [5.958, 9.451, 15.603], [6.2, 4.85, 19.707], [0.855, 3.091, 25.278], [2.598, 0.689, 23.268], [2.599, 6.246, 21.112], [6.136, 7.586, 19.614], [4.327, 7.33, 21.266], [1.966, 1.302, 18.22], [4.103, 5.21, 17.713], [2.506, 7.735, 19.608], [1.471, 5.814, 17.04], [0.853, 9.779, 23.752], [9.602, 8.668, 23.464], [6.098, 0.692, 23.268], [0.85, 0.65, 25.221], [4.353, 4.53, 23.751], [2.599, 5.939, 23.267], [9.853, 5.041, 19.608], [1.678, 2.231, 20.354], [6.103, 7.193, 24.853], [6.097, 5.942, 23.266], [6.118, 6.25, 21.146], [6.148, 2.374, 19.657], [0.868, 7.306, 21.475], [4.353, 0.65, 25.224], [9.82, 2.724, 20.416], [6.104, 8.666, 23.465], [0.97, 3.278, 18.172], [9.59, 5.943, 23.267], [7.802, 3.526, 20.006], [9.386, 0.874, 21.155], [9.602, 3.417, 23.464], [2.603, 1.944, 24.851], [0.908, 8.889, 19.824], [4.352, 5.899, 25.223], [7.849, 7.393, 21.336], [7.96, 4.869, 21.605], [0.908, 4.674, 21.586], [9.599, 8.358, 12.958], [4.761, 6.808, 15.15], [5.919, 1.696, 14.757], [3.817, 0.317, 14.137], [6.409, 6.378, 17.257], [9.647, 7.999, 19.704], [2.888, 1.894, 14.733], [2.604, 3.562, 15.878], [8.403, 1.306, 17.716], [4.385, 8.095, 17.729], [8.41, 2.954, 18.173], [7.764, 2.068, 21.499], [8.494, 2.468, 14.16], [4.844, 3.994, 11.497], [10.198, 0.349, 13.836], [7.843, 8.71, 17.635], [2.455, 1.014, 16.354], [4.318, 2.123, 21.262], [3.505, 2.721, 18.366], [0.63, 3.854, 19.982], [2.409, 4.452, 17.434], [4.912, 6.675, 16.897], [3.027, 10.44, 19.455], [7.81, 8.807, 15.834], [5.687, 0.126, 14.161], [1.672, 8.775, 13.575], [10.491, 9.129, 13.991], [8.648, 10.852, 19.32], [3.858, 3.028, 13.652], [9.691, 8.876, 15.59]]}, "notes_on_the_results": {"note": "This is one small cell. Its step scatters from cell to cell by 0.6 to 1.2 V, depending on the layer, so only the mean of many is a prediction. A state's shares are as the DFT code divides it among the atoms, and another division would give other shares. In 26 of the 107 cells in the mean, cutting 3 bonds or fewer would part the two films. The other 81 have a mean shift of −0.27 ± 0.08 V."}, "run_times": ["melt and quench of 2 cells with the learned potential PET-MAD, 64 runs (174 atoms): 2,150 to 5,982 s each on 4 vCPUs (AMD EPYC, Intel Xeon).", "r²SCAN relaxation, 128 runs (174 atoms): 134 to 1,128 s each on 16 vCPUs (AMD EPYC, Intel Xeon).", "HSE06 single point (174 atoms): 727 s on 16 vCPUs (AMD EPYC)."]}